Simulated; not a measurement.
{"formula": "Sc8GeP3Se4", "space_group": "R-3m", "property": "relaxed structure and formation energy", "method": {"name": "r²SCAN", "program": "dft", "known_error": "On compounds other than oxides and halides in our tests, it missed measured formation enthalpies by 0.06 eV per atom and volumes by 1.6% on average. Its competing phases and elements may have used any of our builds. Put on one zero, their energies agreed within 0.13 meV per atom in nine of ten, but about one magnetic run in fifty ended in another state."}, "notes": ["A learned potential took the relaxation's first steps, and DFT finished it. No distortion of lower symmetry was looked for, except any that an order of spins or orbitals brings, so the crystal may be unstable against one.", "The hull is built from a list of measured and predicted phases of these elements, in the same method. Most of those were relaxed by a learned potential and then loosely by DFT, which in a few left the potential's cell as it was.", "In our tests the cohesive energies of 22 transition metals missed by 0.4 eV per atom on average, and a compound carries its elements' errors in proportion.", "The states at the Fermi level are averaged over about 0.1 eV.", "A label such as Sc1 counts that element's sites, in the structure's order.", "The formation energy is relative to hcp Sc (ferromagnetic in r²SCAN, unlike the real metal; the moments lower that metal by about 40 meV per Sc atom), diamond Ge, black P (measured enthalpies usually start from red P or else from white P, which lies higher) and trigonal Se.", "Our list of phases has no other structure of this formula, so none was compared."], "values": {"formation_energy_eV_per_atom": -1.746, "energy_above_hull_meV_per_atom": 6, "cohesive_energy_eV_per_atom": 5.27, "band_gap_eV": 0.0, "states_at_fermi_level_per_eV_per_atom": 0.36, "unenhanced_sommerfeld_coefficient_mJ_per_K2_per_mol_of_atoms": 0.86, "density_g_per_cm3": 4.39, "volume_Å3_per_atom": 19.9, "magnetic_order": "none", "dimensions_of_bonding": 3, "is_polar": false, "nearest_neighbours_Å": {"Sc–P": 2.63, "Sc–Ge": 2.65, "Sc–Se": 2.77}, "neighbours": {"Sc1": "3 P at 2.63 Å, 3 Se at 2.80 Å and 3 Sc at 3.62 Å [ScP₃Se₃ octahedron, angles 86 to 93°]", "Sc2": "2 P at 2.63 Å, 1 Ge at 2.65 Å, 3 Se (1 at 2.77 and 2 at 2.79 Å) and 3 Sc (1 at 3.62 and 2 at 3.66 Å)", "Ge": "6 Sc at 2.65 Å [octahedron]", "P": "6 Sc at 2.63 Å", "Se1": "6 Sc at 2.77 Å", "Se2": "6 Sc (4 at 2.79 and 2 at 2.80 Å)"}, "lowest_mixture_of_other_formulas": [{"formula": "Sc2PSe", "space_group": "P6_3/mmc", "share_of_atoms": 0.5, "formation_energy_eV_per_atom": -1.861, "structure_is_by_analogy": true}, {"formula": "Sc4GePSe2", "space_group": "P2/m", "share_of_atoms": 0.5, "formation_energy_eV_per_atom": -1.644, "structure_is_from": "Alexandria"}], "energy_above_that_mixture_meV_per_atom": 6}, "structure": {"cell": {"a": 7.63, "c": 18.947}, "sites": [["Sc", "6c", 0, 0, 0.2579], ["Sc", "18h", 0.1655, 0.8345, 0.5899], ["Ge", "3a", 0, 0, 0], ["P", "9e", 0.5, 0, 0], ["Se", "3b", 0, 0, 0.5], ["Se", "9d", 0.5, 0, 0.5]], "relaxed_in": "r²SCAN", "before_relaxation": {"source": "a calculated one from the Alexandria database", "space_group": "R-3m", "cell": {"a": 7.639, "c": 19.001}, "sites": [["Sc", "6c", 0, 0, 0.2582], ["Sc", "18h", 0.165, 0.835, 0.5899], ["Ge", "3a", 0, 0, 0], ["P", "9e", 0.5, 0, 0], ["Se", "3b", 0, 0, 0.5], ["Se", "9d", 0.5, 0, 0.5]]}}, "notes_on_the_results": {"notes": ["Through its 3 P and 3 Se, Sc1 shares edges with 12 Sc, and corners with 6 Sc (Sc–P/Se–Sc 180°). Through its 2 P and 3 Se, Sc2 shares edges with 8 Sc, and corners with 9 Sc (Sc–P/Se–Sc 87 to 180°). That count leaves out Ge.", "No lower state came from starting with parallel spins."]}, "run_times": {"relaxation_and_ground_state": ["The learned potential PET-MAD, first guess at the structure, which DFT may not use (16 atoms): 15 s on 4 vCPUs (AMD EPYC).", "r²SCAN single point, 2 runs (16 atoms): 14 s (3×3×3 k-mesh, spin-polarised) and 14 s (5×5×5 k-mesh, light settings) on 4 vCPUs (AMD EPYC).", "r²SCAN single point, 3 runs (16 atoms): from 7 s (5×5×5 k-mesh, spin-polarised, light settings) to 17 s (9×9×9 k-mesh) on 16 vCPUs (AMD EPYC), summing to 33 s.", "r²SCAN relaxation (16 atoms, 5×5×5 k-mesh, 5 steps): 10 s on 16 vCPUs (AMD EPYC).", "r²SCAN single point with band energies (16 atoms, 5×5×5 k-mesh, bands at 101 k-points): 14 s on 16 vCPUs (AMD EPYC).", "Together these used 18 vCPU-minutes."]}}